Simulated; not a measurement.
{"formula": "Li2NbF6", "space_group": "P-31m", "property": "vacancy", "of": {"defect": "Nb vacancy", "charge": 0}, "method": {"name": "r²SCAN supercell, relaxed in a fixed cell", "program": "dft", "known_error": "In 25 pure metals the vacancy's energy was 0.3 eV from the measured one on average and up to 1.1 eV off, and five vacancies other than O's in compounds with a gap were 0.2 to 1.1 eV too low; no alloy or metallic compound was checked, and of magnetic compounds only two oxides, whose O vacancies were 0.3 and 0.9 eV too high."}, "notes": ["Only the neutral defect was calculated, though in a crystal with a gap a charged one may cost less.", "The remaining notes are on the crystal's structure and ground state.", "r²SCAN can choose the wrong magnetic order, or give one to a crystal that really has none."], "caution": "Some of these results are doubtful; see the notes after them.", "structure": {"cell": {"a": 4.914, "c": 4.628}, "sites": [["Li", "2c", "1/3", "2/3", 0], ["Nb", "1b", 0, 0, 0.5], ["F", "6k", 0.3251, 0, 0.2429]], "relaxed_in": "r²SCAN", "starting_structure": "a measured one from the Crystallography Open Database"}, "values": {"formation_energy_with_its_atom_put_in_its_element_eV": null, "element_as": null, "change_of_net_moment_muB": null}, "ground_state": {"method": "r²SCAN", "program": "dft", "energy_above_hull_meV_per_atom": 2, "magnetic_order": "antiferromagnetic", "kind_of_order_is_decided_in_this_method": false}, "notes_on_the_results": {"notes": ["Those differ slightly, which adds to the error of any difference between the runs, and can by itself fail a check.", "Its energy isn't settled. One Li lies 7.8 Å away, about as far as the supercell reaches, yet its bond to one F, which is 6.0 Å from the defect, goes from 1.98 to 2.50 Å. So the distortion may be that of the defect and its copies together, and a lone one's may differ. In a supercell of 108 atoms that repeats every 9.9 Å, the calculation gave 3.07 eV for the vacancy, against bcc Nb (space group Im-3m). The cell's net moment changed by 1.00 μB. A lone vacancy's energy in this crystal may be very different, so nothing here counts as a value. A learned potential (PET-OMat) gave DFT its first guess. Eight further starting structures for DFT had a new bond or two between the vacancy's anions, or one anion moved into the empty site. Those gave no clearly lower form.", "The remaining notes are on the crystal's structure and ground state.", "The magnetic order is undecided, since the lowest states are too close to rank with confidence.", "In its magnetic order, a distortion strains the crystal by up to 1.5% and shifts atoms by up to 0.02 Å, which is averaged out in the structure that is given.", "Without a U, the gap in r²SCAN of a compound with moments on an open d shell can be several times too narrow."]}, "run_times": {"this_property": ["The learned potential PET-OMat, relaxations of a supercell with a vacancy (107 atoms, 1 defect position): 4.5 min on 16 vCPUs (AMD EPYC).", "r²SCAN relaxation in a fixed cell, 8 runs (12 k-points, spin-polarised): from 4.4 min (108 atoms, 8 steps) to 22 min (107 atoms, 40 steps) on 16 vCPUs (AMD EPYC), summing to 1.8 h.", "r²SCAN single point, 21 runs (spin-polarised): from 9 s (36 atoms, 36 k-points) to 4.4 min (108 atoms, 40 k-points) on 16 vCPUs (AMD EPYC), summing to 42 min.", "r²SCAN relaxation in a fixed cell, with its SCF unconverged, 3 runs (107 atoms, 12 k-points, spin-polarised): 15 to 16 min each on 16 vCPUs (AMD EPYC), summing to 47 min.", "r²SCAN relaxation in a fixed cell, 3 runs (107 atoms, 12 k-points, spin-polarised): from 2.6 h (16 steps) to 4.2 h (33 steps) on 32 vCPUs (AMD EPYC), summing to 11 h.", "Together these used 394 vCPU-hours.", "Its runs, timed or not, include those on the perfect crystal, but not any shared ones behind its element's energy."]}}